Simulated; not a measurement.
{"formula": "Fr2KPuBr6", "space_group": "Fm-3m", "property": "electric field gradients and quadrupole couplings", "method": {"name": "r²SCAN+U (U = 1 eV on Pu)", "program": "dft", "known_error": "In our tests on 74 crystals, none a known magnet or with a U, 83 quadrupole couplings lay typically 10% from the measured ones, but small ones can be far off, and in four salts with nearly degenerate d orbitals Fe's Mössbauer splittings were mostly 1.6 to 3 times too large."}, "notes": ["The gradients are for atoms at rest. Vzz is the tensor's principal value of largest size. A coupling is the size of eQVzz/h, for the isotope's tabulated quadrupole moment Q (Stone, IAEA, INDC(NDS)-0833, 2021).", "Spin–orbit coupling is left out, which can move the gradients at and beside Pu. In our tests it moved some heavy elements' by next to nothing, and Bi's in Bi₂Se₃ by over half.", "We haven't compared a gradient at Fr with measurement, so the known error doesn't cover it.", "The remaining notes are on the crystal's structure and ground state.", "Nearly all the compounds of Fr from which the hull is built are copies of like elements' compounds, so a missing competing phase is likelier than usual.", "With spin–orbit coupling a gap in r²SCAN+U is usually too narrow, so it needn't be nearer the real one than the gap without.", "r²SCAN+U can choose the wrong magnetic order, or give one to a crystal that really has none."], "caution": "The crystal's structure or ground state is in some doubt; see the notes after the results.", "values": {"sites": {"Fr": {"Vzz_1e21_V_per_m2": 0.035, "asymmetry": 0.0}, "K": {"Vzz_1e21_V_per_m2": -0.116, "asymmetry": 0.0, "isotope": "39K", "quadrupole_coupling_size_MHz": 0.169, "highest_NQR_line_MHz": 0.085}, "Pu": {"Vzz_1e21_V_per_m2": null}, "Br": {"Vzz_1e21_V_per_m2": 6.4, "asymmetry": 0.04, "Vzz_axis": "along ⟨100⟩ (along its bonds to K and Pu)", "isotope": "79Br", "quadrupole_coupling_size_MHz": 47.8, "highest_NQR_line_MHz": 23.9}}}, "structure": {"cell": {"a": 11.962}, "sites": [["Fr", "8c", 0.25, 0.25, 0.25], ["K", "4a", 0, 0, 0], ["Pu", "4b", 0.5, 0.5, 0.5], ["Br", "24e", 0.2607, 0, 0]], "relaxed_in": "r²SCAN+U (U = 1 eV on Pu)", "starting_structure": "a guess, made by putting other elements into another crystal's structure, with its cell estimated from like compounds, by learned potentials and a fit to DFT's volumes"}, "ground_state": {"method": "r²SCAN+U", "program": "dft", "energy_above_hull_meV_per_atom": 0, "magnetic_order": "ferromagnetic", "kind_of_order_is_decided_in_this_method": false}, "notes_on_the_results": {"notes": ["In 10²¹ V/m², Vzz comes out as +4.51 (asymmetry 0.00) at Pu. That isn't given as a value, since the f shell may be partly filled, and this calculation can't be relied on for which of its orbitals are filled.", "Among the atoms of Br, Vzz lies along 3 different directions.", "By Löwdin's projections, Br's p orbital along the axis of Vzz holds 1.79 electrons, and the two across it 1.88 each on average. These counts move charge from anions to cations, so they compare only between sites with like neighbours, and to about 0.03 electron. In our tests an imbalance of under 0.2 electron followed the gradient poorly.", "The gradients are those of the magnetic state, whose order, uneven filling of the orbitals or slight distortion can give a site a gradient or an asymmetry that the structure's symmetry forbids. Where it makes a site's atoms differ, the largest is given. Vzz runs from +3.84 to +6.40 at Br. An NQR line leaves out the hyperfine field of that order, which would split it.", "The remaining notes are on the crystal's structure and ground state.", "The ground state's moments on plutonium are the spins alone, without the orbital moments that spin–orbit coupling brings. The real moments on plutonium, and their order, may be quite different, or they may vanish.", "The magnetic order is undecided, since the lowest states are too close to rank with confidence. The spins lie 8.4 Å or more apart and hardly couple, so they would be paramagnetic at all but the lowest temperatures.", "An order of the f orbitals strains the crystal by up to 0.2%, which is averaged out in the structure that is given.", "The electrons with a U may settle in several states, and this is the lowest that a search found in this cell."]}, "run_times": {"this_property": ["r²SCAN+U single point with electric field gradients (10 atoms, 128 k-points, spin-polarised): 62 s on 4 vCPUs (Intel Xeon).", "r²SCAN+U single point (10 atoms, 128 k-points, spin-polarised): 1.7 min on 4 vCPUs (Intel Xeon).", "Together these used 11 vCPU-minutes."]}}